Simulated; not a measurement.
{"formula": "Ba2MgH6", "space_group": "P-3m1", "property": "orbital make-up of the electronic states", "method": {"name": "r²SCAN, with Löwdin's projections of the states", "program": "our DFT code", "known_error": "In our tests on 61 crystals, our DFT code and VASP agreed within 0.05 eV on a centre and 1 point on a share nine times in ten, but another choice of orbitals often changes a share by 10 to 60% of itself, and typically moves a centre by 0.1 eV, or by 0.3 for an early metal's d and 0.7 for a metal's p."}, "notes": ["Our DFT code projects the states on free atoms' orbitals, made orthogonal by Löwdin's method, and our own script averages over energy, so counts and shares are approximate.", "A shell's centre is the mean energy of the middle 80% of its filled states, over all its element's atoms, and its marks are the means around their 10% and 90% points. Its count includes its share of the bonds, so a formally empty shell has one too.", "Energies are from the valence-band top, and states are counted down to −12 eV, or −17 for Ba 5p. A shell may have gaps between its marks, so its centre is a mean and needn't be a level. Weight in a distant band can pull a mark far out, and the centre too.", "The shares of the highest filled and the lowest empty state are means over any states that are degenerate with them. Those within 0.3 eV can differ, since a flatter band nearby can outweigh that state.", "The rest of the states lies in shells that aren't named, such as most elements' outer s, or in no orbital, as between the atoms. Most metals' empty p shells aren't projected on, so their neighbours' counts and shares take in part of that weight.", "The empty d shell of Ba is projected on for the shares, and not for the counts.", "The d shell of Ba is wide enough to take in part of the neighbours' states, so its weight in the filled states can be too high.", "These states are calculated without spin–orbit coupling, which would split Ba 5p.", "The remaining notes are on the crystal's structure and ground state.", "The gap in r²SCAN is typically 20 to 30% too narrow, by our tests."], "values": {"filled_shells": {"Ba 5p": {"electrons_per_atom": 6.0, "centre_eV": -11.89, "lower_mark_eV": -12.3, "upper_mark_eV": -11.2}, "H 1s": {"electrons_per_atom": 1.6, "centre_eV": -1.64, "lower_mark_eV": -3.2, "upper_mark_eV": -0.5}}, "shares_within_0.3_eV_of_the_valence_band_top_percent": {"H 1s": 86, "Ba 5d": 10, "the rest": 4}, "shares_within_0.3_eV_of_the_conduction_band_bottom_percent": {"Ba 5d": 83, "H 1s": 2, "the rest": 15}, "shares_of_the_highest_filled_state_percent": {"H 1s": 91, "Ba 5d": 5, "the rest": 4}, "shares_of_the_lowest_empty_state_percent": {"Ba 5d": 96, "the rest": 4}}, "structure": {"cell": {"a": 5.694, "c": 4.519}, "sites": [["Ba", "2d", "1/3", "2/3", 0.2672], ["Mg", "1a", 0, 0, 0], ["H", "6i", 0.171, 0.829, 0.7751]], "relaxed_in": "r²SCAN", "starting_structure": "a calculated one from the Materials Project"}, "ground_state": {"method": "r²SCAN", "program": "our DFT code", "energy_above_hull_meV_per_atom": 0, "magnetic_order": "none"}, "notes_on_the_results": {"notes": ["The highest energy at which Ba 5p holds most of the states is −11.46 eV, and the next band begins 6.50 eV above that."]}, "run_times": {"this_property": ["Our DFT code, r²SCAN single point with density of states, 2 runs (9 atoms, 150 k-points, 1,452-point k-mesh for the density of states): 6 to 7 s each on 16 vCPUs (AMD EPYC).", "Of these, the runs added for the analysis of the shells (methods run: r²SCAN) used 96 vCPU-seconds.", "Of these, the runs added for the analysis of the band edges (methods run: r²SCAN) used 1.9 vCPU-minutes.", "A calculation may also rest on runs that weren't added for it."]}}